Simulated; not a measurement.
{"material": "amorphous SiO₂/largely crystalline HfO₂ with an oxide layer of 75% W and 25% Rb", "family": "dipole layers between amorphous silica and largely crystalline hafnia", "design": {"dopant": "W", "codopant": "Rb", "share": 25}, "added_cations_1e14_per_cm2": {"Rb": 1.81, "W": 5.44}, "method": "Learned potentials made this structure. NEP89 quenched the two films, and PET-MAD relaxed them, and then, with every mass set to 25 u, melted the middle of the stack at 5000 K, held it at 3200 K for 4.5 ps, cooled it to 1400 K in 9 ps and then to 100 K, and relaxed it. r²SCAN at 500 eV (PAW, Γ point, dipole correction) then relaxed it for up to 12 steps, towards 0.12 eV/Å. Atoms tagged 0 stayed where the potentials put them, and those tagged 2 moved as one body. The undoped stacks' and crystalline oxides' values were calculated beforehand in the DFT code, with the same PAW files. A threshold shift is the vacuum step of a blank, which is the same stack with a layer of HfO₂, less this stack's.", "check_against_measurements": "This method missed its check: for six elements, differences between mean shifts were 0.32 V off, where 0.25 was allowed and predicting no change gives 0.44. That supports a large change's direction, and not its size. The other quantities are unchecked. No measured shift was compared for Rb. No measured shift was compared for W.", "limits": "There is no silicon channel, gate metal or fixed charge, and the layer was put at the interface by hand. The potentials have no explicit long-range electrostatics. PET-MAD's energies favour large dipoles more than r²SCAN's do, so it probably exaggerates differences between layers. The slab's free faces can set its gap. The melt's height is fixed by an assumed volume for each oxide, which the added thickness mostly repeats.", "note": "This is one small glass. Its step scatters from glass to glass by 0.6 to 1.2 V, depending on the layer, so only the mean of many is a prediction. A state's shares are as the DFT code divides it among the atoms, and another division would give other shares.", "zero_of_the_shifts": "The blank only adds HfO₂ to HfO₂, which should shift nothing, yet its vacuum step lies 0.26 ± 0.05 V from that of the stack with no layer, for an unknown cause. So the zero of these shifts is unsure by about that much, and those from the blank were mostly more negative than the measured ones.", "threshold_shift_of_all_cells_V": {"mean": -0.943, "standard_error": 0.091, "cells": 125, "mean_from_the_stack_with_no_layer": -0.665}, "r2SCAN": {"vacuum_step_hafnia_less_silica_eV": -1.241, "slab_gap_eV": 3.396, "highest_filled_state_shares": {"O": 0.98, "Si": 0.0, "Hf": 0.0, "Rb": 0.0, "W": 0.02}, "lowest_empty_state_shares": {"O": 0.37, "Si": 0.0, "Hf": 0.04, "Rb": 0.0, "W": 0.58}, "threshold_shift_V": 0.445, "largest_force_left_eV_per_angstrom": 0.079, "dopants": {"Rb": {"effective_coordination_number": 6.36, "oxygen_bond_angstrom": 2.945, "share_of_its_oxygens_on_Si": 0.25, "share_of_its_oxygens_on_Hf": 0.17}, "W": {"effective_coordination_number": 4.23, "oxygen_bond_angstrom": 1.805, "share_of_its_oxygens_on_Si": 0.0, "share_of_its_oxygens_on_Hf": 0.41}}, "Si_O_Si_bridges": 48, "oxygens_on_one_Si": 0, "O_O_bonds": 0}, "structure_from_the_learned_potentials": {"cell_angstrom": [10.5, 10.5, 30.0], "elements": "O Si O O Si O O O Si O O O Si Si O O Si O O Si Si Si O O O O O O O Si Si O O Si O Si Si O Si O O O O O O O Si O O Si O Si O Si O Si O O O Si O O O Si O O Si Si O O O O O O Hf O O Hf O Hf O Hf O O Hf O O O O O O Hf O O Hf Hf O O Hf O Hf O O O O O O Hf Hf Hf O Hf O Hf Hf O Hf O O O O Hf O O O Hf Hf O O Hf O O O Hf O O Hf O O O Hf O O O Rb O O O O O O O W W O O O W W O O O O O O Rb W W O O O", "tags": "111010011110011110000000011011011100110100001000111110100110100100001011222122221211212122112121111122112111112221121122112212211222121112221221111111111111111111111111111", "positions_angstrom": [[0.404, 8.448, 12.128], [9.709, 9.494, 11.786], [5.979, 6.189, 8.886], [5.727, 4.44, 7.109], [4.097, 8.233, 11.422], [9.86, 3.636, 5.709], [4.069, 10.345, 7.448], [7.526, 7.879, 10.228], [0.692, 1.588, 11.638], [6.855, 3.897, 9.49], [5.595, 8.027, 12.118], [3.89, 1.062, 5.105], [5.192, 7.603, 5.893], [6.142, 1.195, 10.668], [0.955, 4.663, 9.736], [3.243, 5.721, 8.895], [1.638, 5.966, 9.019], [2.062, 2.992, 5.458], [9.553, 6.292, 5.867], [6.739, 4.906, 8.266], [4.602, 10.347, 5.902], [10.162, 10.208, 6.335], [0.714, 2.523, 7.645], [4.682, 3.587, 5.021], [3.867, 2.398, 7.364], [8.271, 9.006, 12.465], [2.207, 1.287, 12.1], [0.279, 1.008, 5.538], [8.939, 2.344, 8.96], [8.5, 8.649, 9.164], [3.622, 2.554, 5.744], [1.345, 7.232, 9.998], [4.845, 1.572, 11.578], [6.958, 8.722, 11.502], [6.201, 0.14, 6.07], [4.479, 6.776, 8.737], [1.303, 7.209, 11.629], [0.617, 1.436, 10.034], [4.22, 1.172, 8.39], [3.195, 1.038, 9.631], [7.399, 4.626, 5.133], [4.439, 8.884, 5.195], [8.222, 4.952, 7.58], [5.248, 6.187, 5.098], [5.688, 1.335, 9.094], [1.017, 6.368, 7.575], [5.783, 4.693, 5.516], [9.318, 7.638, 8.203], [0.573, 5.799, 12.038], [0.153, 4.49, 11.163], [3.62, 9.741, 11.532], [3.458, 0.803, 11.226], [10.121, 0.51, 12.208], [8.778, 4.847, 6.033], [6.492, 10.155, 10.945], [7.301, 9.563, 6.573], [8.658, 9.953, 5.794], [0.472, 3.146, 12.01], [2.902, 7.298, 12.061], [10.303, 7.266, 6.959], [7.442, 2.069, 11.082], [10.142, 0.188, 7.889], [4.367, 7.405, 7.264], [8.142, 3.164, 10.11], [7.586, 9.566, 8.175], [0.325, 8.695, 6.305], [10.347, 1.604, 8.656], [0.586, 2.57, 6.03], [9.068, 4.294, 10.816], [6.732, 8.081, 6.17], [9.464, 9.497, 10.166], [4.3, 7.909, 9.856], [8.802, 9.434, 22.965], [5.303, 6.711, 23.164], [1.803, 8.185, 24.55], [7.051, 5.385, 21.334], [3.544, 1.789, 24.973], [0.049, 0.349, 23.443], [5.296, 4.182, 22.967], [0.049, 5.598, 23.45], [1.955, 4.798, 16.768], [5.305, 8.184, 24.554], [8.042, 2.457, 17.758], [7.6, 6.56, 14.64], [7.05, 0.347, 23.451], [3.717, 8.119, 20.826], [7.048, 1.787, 24.979], [1.464, 2.383, 19.871], [0.053, 9.48, 24.917], [1.8, 6.71, 23.162], [8.867, 4.328, 16.076], [8.623, 4.014, 20.857], [1.799, 1.461, 23.158], [5.282, 5.61, 19.393], [8.797, 2.934, 24.554], [1.818, 9.134, 20.858], [3.503, 0.111, 21.289], [3.535, 5.374, 21.34], [7.333, 1.288, 19.283], [6.945, 8.104, 20.973], [1.797, 2.933, 24.551], [7.056, 9.48, 24.927], [1.572, 6.711, 14.959], [1.551, 8.69, 16.766], [3.552, 7.041, 24.973], [0.062, 6.544, 17.523], [10.39, 1.339, 17.44], [5.289, 4.224, 20.856], [0.065, 1.0, 19.412], [3.449, 6.648, 19.435], [0.049, 1.786, 24.975], [3.55, 5.598, 23.448], [8.802, 6.711, 23.163], [3.34, 1.296, 19.246], [1.973, 4.009, 20.851], [8.799, 1.464, 23.161], [0.006, 6.55, 19.624], [8.727, 5.272, 19.359], [3.555, 9.483, 24.925], [0.054, 7.038, 24.978], [3.816, 2.922, 20.492], [8.795, 9.122, 20.875], [5.308, 9.431, 22.968], [5.3, 1.46, 23.165], [3.238, 2.568, 17.681], [8.804, 8.184, 24.551], [7.05, 5.596, 23.452], [0.499, 9.889, 14.511], [0.032, 7.939, 21.195], [3.55, 0.347, 23.448], [7.04, 4.229, 24.928], [1.806, 9.432, 22.964], [1.817, 10.422, 19.272], [5.297, 2.935, 24.553], [7.119, 0.148, 21.277], [0.078, 10.497, 21.285], [5.327, 9.472, 20.851], [8.791, 4.183, 22.97], [7.054, 7.037, 24.979], [1.797, 4.182, 22.968], [7.138, 6.673, 19.477], [0.042, 4.229, 24.924], [3.546, 4.232, 24.925], [6.778, 2.99, 20.34], [4.431, 6.483, 14.407], [7.187, 6.578, 17.444], [5.995, 4.599, 15.749], [9.202, 2.276, 20.192], [3.335, 3.572, 14.837], [3.195, 9.23, 14.435], [5.522, 8.366, 18.901], [0.041, 5.007, 21.231], [1.96, 9.907, 15.425], [7.44, 5.498, 16.001], [1.687, 7.75, 19.374], [0.499, 3.002, 15.604], [3.804, 10.384, 17.471], [5.398, 9.564, 17.465], [2.325, 3.086, 16.124], [6.819, 0.154, 17.469], [5.573, 8.675, 16.008], [5.312, 0.571, 19.476], [2.311, 1.191, 15.671], [8.861, 7.77, 19.336], [8.609, 1.518, 15.185], [8.547, 9.134, 15.519], [1.659, 6.715, 16.676], [9.326, 2.476, 16.397], [3.382, 6.869, 17.418], [8.812, 10.383, 19.274], [1.867, 5.303, 19.391]]}, "structure_after_r2SCAN": {"cell_angstrom": [10.5, 10.5, 30.0], "elements": "O Si O O Si O O O Si O O O Si Si O O Si O O Si Si Si O O O O O O O Si Si O O Si O Si Si O Si O O O O O O O Si O O Si O Si O Si O Si O O O Si O O O Si O O Si Si O O O O O O Hf O O Hf O Hf O Hf O O Hf O O O O O O Hf O O Hf Hf O O Hf O Hf O O O O O O Hf Hf Hf O Hf O Hf Hf O Hf O O O O Hf O O O Hf Hf O O Hf O O O Hf O O Hf O O O Hf O O O Rb O O O O O O O W W O O O W W O O O O O O Rb W W O O O", "tags": "111010011110011110000000011011011100110100001000111110100110100100001011222122221211212122112121111122112111112221121122112212211222121112221221111111111111111111111111111", "positions_angstrom": [[0.417, 8.422, 12.136], [9.719, 9.463, 11.802], [5.98, 6.19, 8.88], [5.727, 4.44, 7.109], [4.105, 8.205, 11.45], [9.86, 3.636, 5.709], [4.069, 10.345, 7.448], [7.526, 7.867, 10.218], [0.697, 1.56, 11.644], [6.856, 3.9, 9.492], [5.612, 8.013, 12.133], [3.89, 1.062, 5.105], [5.192, 7.603, 5.893], [6.149, 1.182, 10.66], [0.955, 4.657, 9.738], [3.244, 5.717, 8.89], [1.639, 5.96, 9.018], [2.062, 2.992, 5.458], [9.553, 6.292, 5.867], [6.739, 4.906, 8.266], [4.602, 10.347, 5.902], [10.162, 10.208, 6.335], [0.714, 2.523, 7.645], [4.682, 3.587, 5.021], [3.867, 2.398, 7.364], [8.274, 8.973, 12.467], [2.218, 1.277, 12.088], [0.279, 1.008, 5.538], [8.942, 2.35, 8.956], [8.501, 8.648, 9.164], [3.622, 2.554, 5.744], [1.352, 7.22, 10.006], [4.854, 1.548, 11.577], [6.961, 8.709, 11.492], [6.201, 0.14, 6.07], [4.479, 6.776, 8.737], [1.317, 7.185, 11.633], [0.597, 1.404, 10.043], [4.22, 1.172, 8.39], [3.204, 1.003, 9.635], [7.399, 4.626, 5.133], [4.439, 8.884, 5.195], [8.222, 4.952, 7.58], [5.248, 6.187, 5.098], [5.691, 1.335, 9.089], [1.017, 6.368, 7.575], [5.783, 4.693, 5.516], [9.318, 7.638, 8.203], [0.585, 5.778, 12.045], [0.156, 4.475, 11.164], [3.626, 9.715, 11.576], [3.468, 0.772, 11.23], [10.162, 0.463, 12.262], [8.778, 4.847, 6.033], [6.507, 10.143, 10.933], [7.301, 9.563, 6.573], [8.658, 9.953, 5.794], [0.47, 3.122, 11.999], [2.908, 7.268, 12.087], [10.303, 7.266, 6.959], [7.443, 2.064, 11.074], [10.142, 0.188, 7.889], [4.367, 7.405, 7.264], [8.142, 3.165, 10.107], [7.586, 9.566, 8.175], [0.325, 8.695, 6.305], [10.347, 1.604, 8.656], [0.586, 2.57, 6.03], [9.07, 4.29, 10.819], [6.732, 8.081, 6.17], [9.465, 9.483, 10.183], [4.304, 7.891, 9.88], [8.947, 9.018, 23.646], [5.448, 6.295, 23.845], [1.948, 7.77, 25.231], [7.205, 4.991, 22.01], [3.69, 1.374, 25.655], [0.194, -0.067, 24.125], [5.441, 3.766, 23.648], [0.194, 5.182, 24.132], [2.03, 4.308, 17.408], [5.45, 7.769, 25.235], [8.016, 2.054, 18.437], [7.419, 6.161, 15.213], [7.196, -0.069, 24.132], [3.838, 7.715, 21.558], [7.193, 1.371, 25.66], [1.599, 1.95, 20.67], [0.198, 9.065, 25.598], [1.946, 6.295, 23.843], [8.635, 3.888, 16.622], [8.77, 3.619, 21.532], [1.944, 1.046, 23.839], [5.441, 5.202, 20.064], [8.942, 2.518, 25.236], [1.948, 8.735, 21.535], [3.624, -0.282, 21.968], [3.69, 4.987, 22.018], [7.448, 0.865, 19.989], [7.066, 7.706, 21.598], [1.942, 2.517, 25.232], [7.201, 9.065, 25.608], [1.764, 6.172, 15.562], [1.721, 8.218, 17.209], [3.697, 6.625, 25.655], [0.233, 6.145, 18.17], [10.458, 1.186, 18.191], [5.439, 3.825, 21.529], [0.193, 0.627, 20.099], [3.621, 6.274, 20.112], [0.194, 1.37, 25.656], [3.695, 5.182, 24.13], [8.946, 6.296, 23.844], [3.453, 0.877, 19.932], [2.125, 3.633, 21.52], [8.944, 1.048, 23.842], [0.167, 6.158, 20.27], [8.868, 4.855, 20.013], [3.7, 9.068, 25.606], [0.199, 6.623, 25.659], [3.966, 2.566, 21.075], [8.94, 8.721, 21.547], [5.453, 9.016, 23.65], [5.446, 1.044, 23.846], [3.151, 2.047, 18.312], [8.948, 7.769, 25.232], [7.195, 5.181, 24.133], [0.37, 9.314, 14.933], [0.184, 7.534, 21.857], [3.695, -0.068, 24.129], [7.185, 3.814, 25.609], [1.952, 9.016, 23.645], [1.923, 10.013, 19.938], [5.442, 2.519, 25.234], [7.265, -0.272, 21.97], [0.206, 10.093, 21.972], [5.448, 9.057, 21.532], [8.936, 3.768, 23.651], [7.199, 6.621, 25.66], [1.942, 3.766, 23.649], [7.296, 6.255, 20.14], [0.187, 3.813, 25.605], [3.69, 3.816, 25.606], [6.922, 2.584, 21.048], [4.468, 6.29, 14.653], [7.3, 6.248, 18.093], [5.751, 4.417, 16.538], [9.304, 1.87, 20.871], [3.304, 2.934, 15.496], [3.138, 8.911, 14.754], [5.497, 7.916, 19.577], [0.19, 4.619, 21.895], [1.86, 9.404, 15.815], [7.294, 5.165, 16.632], [1.855, 7.364, 20.038], [0.423, 2.674, 16.216], [3.951, 10.044, 18.184], [5.467, 9.116, 18.129], [2.249, 2.56, 16.771], [6.943, -0.383, 18.178], [5.54, 8.278, 16.626], [5.447, 0.162, 20.192], [2.098, 0.651, 16.296], [9.01, 7.357, 20.024], [8.647, 1.047, 15.91], [8.242, 8.833, 15.572], [1.824, 6.203, 17.285], [9.282, 2.124, 17.064], [3.495, 6.418, 18.071], [8.959, 9.983, 19.957], [2.036, 4.904, 20.047]]}, "run_times": ["melt and quench of 2 cells with the learned potential PET-MAD, 64 runs (171 atoms): 2,789 to 5,677 s each on 4 vCPUs (AMD EPYC, Intel Xeon).", "r²SCAN relaxation, 128 runs (171 atoms): 146 to 1,477 s each on 16 vCPUs (AMD EPYC, Intel Xeon).", "HSE06 single point, 4 runs (171 atoms): 483 to 1,180 s each on 16 vCPUs (AMD EPYC, Intel Xeon)."]}